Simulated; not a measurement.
{"series": "CH2COH*, on the clean faces of conductors", "what_changes": "the face", "about": "These values are gathered from the members' own records, and the series may have further members that aren't given here. A pair of members is compared in the methods that have both. The methods disagree on it if two put it in opposite orders, each by more than any stated margin, and it's otherwise too close to tell if one is within that margin. Signs are counted likewise. A percentage is null where the mean size is within the margin. Agreement between methods doesn't show that they're right.", "quantities": [{"quantity": "the energy of 2 CH4(g) + H2O(g) → CH2COH* + 3.5 H2(g), in eV", "methods_and_checks": ["Plane-wave PAW DFT. rev-vdW-DF2 made the structures and vibrations, from starts that learned potentials proposed, and r²SCAN+rVV10, optB88-vdW and RPBE are single points on those structures. optB88-vdW is close kin to rev-vdW-DF2, so their agreement shows little, and RPBE has no dispersion, so it binds large fragments too weakly. A star marks what is adsorbed. Each fragment is alone in its cell on a clean face, where a film that grows is crowded and rough. Energies are electronic, with no zero-point energy unless they say so. Against 9 binding energies of H, O and small molecules on Ru, Rh and Ir, derived from measurements, the mean absolute error was 0.33 eV (29% of the mean size) in rev-vdW-DF2, 0.49 (43%) in r²SCAN+rVV10, 0.33 (29%) in optB88-vdW and 0.29 (25%) in RPBE. In rev-vdW-DF2, all of them were too strong. RPBE's error is mostly that of NH₃ and two alkanes, which it binds too weakly or not at all. In rev-vdW-DF2, 7 differences between them of over 0.2 eV (0.61 on average) were 25% off, and 100% had the right sign. So rev-vdW-DF2 missed our pass mark (0.2 eV and 25%, with differences under 50% off and 85% right in sign). Trends between faces are barely tested. No measured case had a halogen, a precursor or a large ligand, or was on Mo or a compound."], "members": [{"member": "Ir(111)", "rev-vdW-DF2": 1.58, "r²SCAN+rVV10": 1.68, "optB88-vdW": 1.6, "RPBE": 2.6}, {"member": "Ni(111)", "rev-vdW-DF2": 2.31, "r²SCAN+rVV10": 2.54, "optB88-vdW": 2.37, "RPBE": 3.46}, {"member": "Rh(111)", "rev-vdW-DF2": 1.88, "r²SCAN+rVV10": 2.04, "optB88-vdW": 1.9, "RPBE": 2.97}], "agreement": {"margin": 0.05, "all methods but RPBE": {"on_each_member's_sign": {"agree": 3, "disagree": 0}, "on_each_pair's_order": {"agree": 3, "disagree": 0}}, "all methods": {"on_each_member's_sign": {"agree": 3, "disagree": 0}, "on_each_pair's_order": {"agree": 3, "disagree": 0}}, "r²SCAN+rVV10 against rev-vdW-DF2": {"on_each_member's_sign": {"agree": 3, "disagree": 0}, "on_each_pair's_order": {"agree": 3, "disagree": 0}, "mean_difference": 0.163, "mean_absolute_difference_as_percent_of_the_mean_size": 8.5, "mean_absolute_difference_in_changes_between_members_as_percent_of_their_mean_size": 17.8}, "optB88-vdW against rev-vdW-DF2": {"on_each_member's_sign": {"agree": 3, "disagree": 0}, "on_each_pair's_order": {"agree": 3, "disagree": 0}, "mean_difference": 0.0333, "mean_absolute_difference_as_percent_of_the_mean_size": 1.7, "mean_absolute_difference_in_changes_between_members_as_percent_of_their_mean_size": 5.5}, "RPBE against rev-vdW-DF2": {"on_each_member's_sign": {"agree": 3, "disagree": 0}, "on_each_pair's_order": {"agree": 3, "disagree": 0}, "mean_difference": 1.09, "mean_absolute_difference_as_percent_of_the_mean_size": 56.5, "mean_absolute_difference_in_changes_between_members_as_percent_of_their_mean_size": 17.8}}}]}